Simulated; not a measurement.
{"material": "amorphous Si₅₅Al₃₀Zn₁₅ oxide", "family": "silicate glasses and oxynitrides", "design": {"base": "Si", "second": "Al", "second_percent": 30, "third": "Zn", "third_percent": 15, "fourth": null, "fourth_percent": 0, "nitrogen": 0}, "nominal_atomic_percent": {"Al": 11.11, "O": 62.96, "Si": 20.37, "Zn": 5.56}, "method": "One cell of this glass, which learned potentials quenched from the melt and DFT then relaxed. One cell's values scatter about the glass's. Springs kept the hot anions from pairing. So fast a quench leaves more disorder than a real glass has, and the composition may really crystallise or unmix. VASP then calculated the cells in r²SCAN+rVV10 at one k-point, without spin. A cell counts as relaxed if no force is over 0.15 eV/Å. A learned potential proposes how the ions follow a strain or a field, and directions in which it slides are pinned. That can leave one cell's modulus a fifth too high. The moduli are Voigt's averages, an upper bound. Neighbours are counted within 1.32 times the cation's usual distance to its three nearest anions, and their means are over the cations. The mean bond length averages each kind of bond's median. The formation energy is from the elements' crystals and molecules, whose runs had their own cutoff and k-meshes, with no correction. The electrons' responses are plain r²SCAN's. The spectrum is of independent electrons on a finer mesh, with the empty bands raised by HSE06's shift. Tauc's line is fitted where α is 30,000 to 200,000 per cm, and no gap is given where it ends well below the cells' lowest transitions. The index is at 633 nm, from ε∞ in a finite field, with that spectrum's dispersion.", "check_against_measurements": {"summary": "Against measurements on dense films and bulk glasses of oxides and oxynitrides, this method's mean error, and its root-mean-square error in a change, were: density 1% low and 5% (45 cases); Young's modulus 18% low and 21% (29 cases); index 1% high and 3% (34 cases); dielectric constant κ 3% low and 37% (76 cases); Tauc gap 13% low and 23% (31 cases, and 1 with no value). Over amorphous materials of all sorts, they were 1% high and 2% for 50 bond lengths, and 1% high and 13% for 53 coordination numbers. No formation energy or thermal conductivity was compared.", "properties": {"density": {"bar": "met", "least_change_taken_as_resolved": "12%"}, "Young's modulus": {"bar": "missed, with an error in a change of 21% (23% among films), against a bar of 11% and 64% for predicting no change", "least_change_taken_as_resolved": "26%"}, "refractive index": {"bar": "missed, with an error in a change of 4.1% among films, against a bar of 3.5% and 19% for predicting no change", "least_change_taken_as_resolved": "7%"}, "dielectric constant κ": {"bar": "missed, with an error in a change of 37% (45% among films), against a bar of 15% and 90% for predicting no change", "least_change_taken_as_resolved": "45%"}, "Tauc gap": {"bar": "missed, with an error in a change of 23%, against a bar of 9% and 39% for predicting no change", "least_change_taken_as_resolved": "26%"}, "mean bond length": {"bar": "missed, with an error in a change of 2.7% among films, against a bar of 2% and 22% for predicting no change", "least_change_taken_as_resolved": "4%"}, "mean coordination number": {"bar": "missed, with an error in a change of 13% (15% among films), against a bar of 10% and 69% for predicting no change", "least_change_taken_as_resolved": "17%"}}}, "atoms_in_the_cell": {"Al": 12, "O": 64, "Si": 20, "Zn": 6}, "density_g_per_cm3": 2.663, "youngs_modulus_gpa": 67.747, "mean_coordination": 4.105, "mean_bond_length_angstrom": 1.737, "formation_energy_ev_per_atom": -2.869, "static_dielectric_constant": 6.4, "refractive_index": 1.538, "tauc_gap_ev": 4.629, "bulk_modulus_gpa": 50.492, "shear_modulus_gpa": 26.539, "electronic_dielectric_constant": 2.335, "hse06_gap_between_levels_at_gamma_ev": 5.025, "failures": [], "structure_from_the_learned_potential": {"cubic_cell_side_angstrom": 11.31, "positions_angstrom": {"Al": [[0.67, 10.593, 2.042], [10.679, 4.768, 7.215], [4.253, 3.516, 1.31], [4.438, 0.774, 5.303], [4.716, 6.851, 1.528], [2.893, 1.268, 2.251], [8.814, 2.648, 3.425], [7.358, 5.395, 6.069], [6.954, 6.499, 0.171], [0.467, 6.915, 2.917], [4.678, 4.919, 9.908], [4.034, 1.858, 10.433]], "O": [[3.278, 7.613, 0.863], [9.238, 5.448, 7.988], [4.698, 7.216, 3.385], [7.56, 3.572, 6.402], [0.852, 7.775, 1.455], [5.807, 1.626, 10.12], [7.821, 6.628, 10.016], [9.638, 9.17, 10.394], [5.129, 2.32, 5.772], [1.548, 8.677, 10.494], [8.474, 6.361, 5.258], [5.852, 11.126, 4.77], [2.689, 4.668, 4.532], [2.783, 3.118, 2.321], [1.302, 9.728, 6.004], [5.268, 6.121, 11.046], [3.565, 0.239, 6.663], [0.643, 9.706, 3.514], [4.268, 5.169, 1.978], [3.93, 3.629, 10.855], [10.935, 5.457, 5.599], [1.107, 0.509, 7.581], [3.134, 1.221, 9.15], [8.487, 0.151, 11.056], [7.88, 9.922, 5.915], [10.329, 10.882, 6.013], [1.126, 5.124, 7.618], [8.946, 8.016, 8.111], [8.419, 9.275, 1.299], [3.947, 0.976, 3.591], [8.503, 2.883, 1.764], [3.781, 6.825, 5.832], [3.657, 5.642, 8.627], [6.831, 6.333, 7.502], [6.199, 10.749, 1.627], [6.017, 4.707, 5.026], [2.202, 10.119, 1.311], [10.028, 1.426, 3.66], [1.142, 0.96, 2.507], [2.638, 9.991, 8.57], [0.635, 3.218, 3.746], [7.134, 2.274, 4.056], [3.811, 1.433, 0.799], [9.166, 4.132, 4.196], [1.283, 7.418, 4.442], [5.898, 2.953, 1.681], [10.661, 10.631, 1.016], [1.911, 7.473, 8.232], [6.249, 7.919, 1.219], [0.006, 9.237, 8.421], [10.179, 6.468, 3.236], [5.585, 8.612, 5.558], [10.119, 3.106, 7.162], [7.033, 9.135, 3.507], [7.299, 5.335, 1.428], [5.768, 3.993, 8.89], [1.33, 5.381, 2.383], [7.963, 2.42, 8.695], [0.986, 0.948, 5.054], [9.022, 10.574, 8.213], [1.553, 5.553, 10.211], [8.351, 1.165, 6.491], [7.359, 3.609, 10.881], [3.225, 9.127, 4.415]], "Si": [[1.51, 8.898, 8.908], [0.277, 1.643, 3.79], [9.738, 9.246, 8.81], [6.733, 2.916, 9.589], [6.619, 9.723, 4.948], [8.87, 10.952, 6.655], [9.688, 5.615, 4.494], [1.601, 9.03, 4.586], [8.634, 2.56, 7.25], [7.299, 3.735, 1.185], [9.311, 10.218, 0.292], [2.008, 5.932, 8.748], [2.033, 8.647, 0.709], [4.308, 7.972, 4.768], [0.576, 11.18, 6.199], [6.393, 3.086, 5.251], [2.672, 0.214, 7.994], [6.949, 9.29, 1.911], [8.239, 6.615, 8.483], [1.874, 4.11, 3.259]], "Zn": [[1.875, 6.003, 0.636], [6.738, 0.489, 0.063], [4.877, 6.455, 7.338], [5.878, 0.945, 2.944], [4.468, 5.291, 3.965], [1.668, 5.897, 5.717]]}}, "structure_relaxed_by_dft": {"cubic_cell_side_angstrom": 11.28, "positions_angstrom": {"Al": [[0.658, 10.568, 2.029], [10.671, 4.743, 7.19], [4.222, 3.482, 1.295], [4.403, 0.771, 5.273], [4.731, 6.836, 1.512], [2.873, 1.235, 2.223], [8.788, 2.644, 3.449], [7.356, 5.379, 6.05], [6.952, 6.486, 0.169], [0.463, 6.873, 2.882], [4.689, 4.921, 9.863], [4.015, 1.872, 10.378]], "O": [[3.301, 7.619, 0.867], [9.203, 5.416, 7.927], [4.704, 7.18, 3.366], [7.522, 3.557, 6.409], [0.867, 7.795, 1.481], [5.783, 1.622, 10.074], [7.826, 6.588, 9.991], [9.572, 9.142, 10.374], [5.088, 2.318, 5.746], [1.555, 8.679, 10.48], [8.449, 6.379, 5.238], [5.82, 11.092, 4.775], [2.698, 4.636, 4.528], [2.771, 3.088, 2.32], [1.301, 9.676, 5.994], [5.267, 6.121, 11.007], [3.523, 0.233, 6.624], [0.613, 9.721, 3.519], [4.199, 5.16, 1.918], [3.936, 3.634, 10.808], [10.916, 5.448, 5.584], [1.071, 0.49, 7.571], [3.109, 1.247, 9.1], [8.433, 0.169, 11.023], [7.844, 9.878, 5.916], [10.292, 10.826, 5.981], [1.129, 5.116, 7.614], [8.929, 7.989, 8.082], [8.416, 9.306, 1.344], [3.924, 0.96, 3.566], [8.489, 2.897, 1.789], [3.729, 6.817, 5.807], [3.68, 5.631, 8.574], [6.813, 6.327, 7.473], [6.152, 10.718, 1.63], [6.015, 4.698, 4.997], [2.214, 10.124, 1.323], [9.987, 1.406, 3.666], [1.124, 0.964, 2.497], [2.643, 9.973, 8.549], [0.617, 3.207, 3.754], [7.116, 2.255, 4.06], [3.797, 1.447, 0.776], [9.116, 4.118, 4.247], [1.263, 7.393, 4.407], [5.866, 2.946, 1.709], [10.652, 10.636, 0.966], [1.929, 7.459, 8.221], [6.255, 7.909, 1.205], [0.008, 9.212, 8.414], [10.15, 6.41, 3.201], [5.543, 8.576, 5.557], [10.11, 3.082, 7.135], [6.998, 9.101, 3.511], [7.247, 5.333, 1.451], [5.788, 3.995, 8.859], [1.334, 5.354, 2.377], [7.974, 2.408, 8.694], [0.985, 0.94, 5.05], [9.0, 10.551, 8.198], [1.629, 5.554, 10.219], [8.319, 1.156, 6.472], [7.332, 3.588, 10.881], [3.202, 9.101, 4.354]], "Si": [[1.517, 8.879, 8.894], [0.269, 1.629, 3.786], [9.711, 9.216, 8.791], [6.732, 2.906, 9.57], [6.581, 9.688, 4.952], [8.84, 10.914, 6.636], [9.661, 5.609, 4.491], [1.576, 9.0, 4.558], [8.618, 2.549, 7.235], [7.27, 3.728, 1.213], [9.281, 10.216, 0.287], [2.033, 5.916, 8.734], [2.042, 8.639, 0.721], [4.276, 7.946, 4.734], [0.568, 11.128, 6.179], [6.367, 3.077, 5.247], [2.647, 0.221, 7.964], [6.93, 9.273, 1.918], [8.218, 6.588, 8.448], [1.866, 4.084, 3.259]], "Zn": [[2.049, 5.927, 0.675], [6.67, 0.459, 0.05], [4.874, 6.485, 7.288], [5.866, 0.957, 2.942], [4.466, 5.252, 3.928], [1.682, 5.892, 5.708]]}}, "run_times": ["melt and quench on the learned potential PET-MAD-S 1.6 (with VASP's single points, to correct its pressure), 6 runs (95 to 103 atoms): 5,088 to 7,141 s each on 4 vCPUs (AMD EPYC).", "r²SCAN+rVV10 relaxation in VASP, 6 runs (95 to 103 atoms): 635 to 1,843 s each on 16 vCPUs (AMD EPYC, Intel Xeon).", "r²SCAN response to a field in VASP, 4 runs (95 to 103 atoms): 1,319 to 2,230 s each on 16 vCPUs (AMD EPYC).", "r²SCAN+rVV10 force constants in VASP, 4 runs (95 to 103 atoms): 1,155 to 1,371 s each on 16 vCPUs (AMD EPYC).", "r²SCAN+rVV10 elastic constants in VASP, 6 runs (95 to 103 atoms): 1,579 to 2,311 s each on 16 vCPUs (AMD EPYC, Intel Xeon).", "HSE06 levels in VASP, 4 runs (95 to 103 atoms): 114 to 189 s each on 16 vCPUs (AMD EPYC, Intel Xeon).", "r²SCAN optical spectrum in VASP, 4 runs (95 to 103 atoms): 604 to 808 s each on 16 vCPUs (AMD EPYC).", "r²SCAN response to a field in VASP (again, by damped steps, as the Born charges had missed their sum rule) (102 atoms): 2,677 s on 16 vCPUs (AMD EPYC)."]}